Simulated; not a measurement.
{"formula": "CsTl2FeF6", "space_group": "P2_1/c", "property": "orbital make-up of the electronic states", "method": {"name": "r²SCAN+U (U = 2.5 eV on Fe), with Löwdin's projections of the states", "program": "our DFT code", "known_error": "In our tests on eleven compounds of Cr to Ni, VASP's U, which acts on other orbitals than our DFT code's, gave the d states 1 to 9 points more of the valence edge, in one made the lowest empty state another band's, and moved the d states' centre up by up to 0.4 eV and the anion's p down by up to 0.6 in the five where those were compared, while another choice of orbitals often changes a share by 10 to 60% of itself."}, "notes": ["Our DFT code projects the states on free atoms' orbitals, made orthogonal by Löwdin's method, and our own script averages over energy, so counts and shares are approximate.", "A shell's centre is the mean energy of the middle 80% of its filled states, over all its element's atoms, and its marks are the means around their 10% and 90% points. Its count includes its share of the bonds, so a formally empty shell has one too.", "What a shell has below the lowest energy that is counted, as in the 2s bands of N, O and F, is left out, so its count can be short.", "Energies are from the valence-band top, and states are counted down to −12 eV, or −17 for Cs 5p and Tl 6s. A shell may have gaps between its marks, so its centre is a mean and needn't be a level. Weight in a distant band can pull a mark far out, and the centre too.", "The U lowers the filled states of the shell that it acts on and raises the empty ones, so these figures depend on its size.", "The shares of the highest filled and the lowest empty state are means over any states that are degenerate with them. Those within 0.3 eV can differ, since a flatter band nearby can outweigh that state.", "The rest of the states lies in shells that aren't named, such as most elements' outer s, or in no orbital, as between the atoms. Most metals' empty p shells aren't projected on, so their neighbours' counts and shares take in part of that weight.", "The empty d shell of Cs isn't projected on, so the other atoms' shares take in part of that weight.", "These states are calculated without spin–orbit coupling, which would split Cs 5p and Tl 6p.", "The remaining notes are on the crystal's structure and ground state.", "In our tests on five chlorides and bromides, the gap in r²SCAN with a U was up to 1.5 eV too narrow. We have tested no fluoride, whose gap may be several eV too narrow.", "r²SCAN+U can choose the wrong magnetic order, or give one to a crystal that really has none."], "caution": "The crystal's structure or ground state is in some doubt; see the notes after the results.", "structure": {"cell": {"a": 5.995, "b": 7.135, "c": 11.059, "beta": 123.4}, "sites": [["Cs", "2a", 0, 0, 0], ["Tl", "4e", 0.2196, 0.0307, 0.7296], ["Fe", "2d", 0.5, 0, 0.5], ["F", "4e", 0.213, 0.1351, 0.4981], ["F", "4e", 0.2521, 0.7085, 0.9077], ["F", "4e", 0.3835, 0.1002, 0.3101]], "relaxed_in": "r²SCAN+U (U = 2.5 eV on Fe)", "starting_structure": "a calculated one from the Alexandria database"}, "values": {"filled_shells": {"Cs 5p": {"electrons_per_atom": 5.9, "centre_eV": -6.01, "lower_mark_eV": -6.3, "upper_mark_eV": -4.5}, "Tl 6s": {"electrons_per_atom": 1.9, "centre_eV": -2.02, "lower_mark_eV": -4.3, "upper_mark_eV": -0.2}, "Tl 6p": {"electrons_per_atom": 0.4, "centre_eV": -2.82, "lower_mark_eV": -5.8, "upper_mark_eV": -0.8}, "Fe 3d": {"electrons_per_atom": 5.5, "centre_eV": -5.47, "lower_mark_eV": -6.6, "upper_mark_eV": -1.7}, "F 2p": {"electrons_per_atom": 5.7, "centre_eV": -2.53, "lower_mark_eV": -4.3, "upper_mark_eV": -1.2}}, "shares_within_0.3_eV_of_the_valence_band_top_percent": {"F 2p": 48, "Tl 6s": 43, "Fe 3d": 5, "Tl 6p": 2, "the rest": 1}, "shares_within_0.3_eV_of_the_conduction_band_bottom_percent": {"Fe 3d": 92, "F 2p": 7, "Tl 6p": 1}, "shares_of_the_highest_filled_state_percent": {"F 2p": 52, "Tl 6s": 39, "Fe 3d": 7, "Tl 6p": 2, "the rest": 1}, "shares_of_the_lowest_empty_state_percent": {"Fe 3d": 93, "F 2p": 6, "Tl 6p": 1}}, "ground_state": {"method": "r²SCAN+U", "program": "our DFT code", "energy_above_hull_meV_per_atom": 24, "magnetic_order": "antiferromagnetic", "kind_of_order_is_decided_in_this_method": false}, "notes_on_the_results": {"notes": ["The highest energy at which Cs 5p holds most of the states is −5.63 eV, and the next band begins 0.85 eV above that.", "The remaining notes are on the crystal's structure and ground state.", "The magnetic order is undecided, since the lowest states are too close to rank with confidence."]}, "run_times": {"this_property": ["Our DFT code, r²SCAN+U single point with density of states (20 atoms, 60 k-points, 480-point k-mesh for the density of states, spin-polarised): 3.4 min on 16 vCPUs (Intel Xeon)."]}}